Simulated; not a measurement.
{"formula": "Nb2Cr3Si", "space_group": "P6_3/mmc", "property": "electric field gradients and quadrupole couplings", "method": {"name": "r²SCAN", "program": "dft", "known_error": "In our tests on 74 crystals, 83 quadrupole couplings of various elements lay typically 10% from the measured ones, and within 25% four times in five, though small ones can be far off."}, "notes": ["The gradients are for atoms at rest. Vzz is the tensor's principal value of largest size. A coupling is the size of eQVzz/h, for the isotope's tabulated quadrupole moment Q (Stone, IAEA, INDC(NDS)-0833, 2021).", "The remaining notes are on the crystal's structure and ground state.", "r²SCAN puts the magnetic metals Cr, Fe and Co too low in energy beside many of their compounds, so one that has been made can seem unstable, most of all where that element is among its competing phases."], "caution": "Some of these results are doubtful; see the notes after them.", "values": {"sites": {"Nb": {"Vzz_1e21_V_per_m2": -3.07, "asymmetry": 0.0, "Vzz_axis": "along c (towards a neighbouring Nb)", "isotope": "93Nb", "quadrupole_coupling_size_MHz": 23.8, "highest_NQR_line_MHz": 3.96}, "Cr": {"Vzz_1e21_V_per_m2": 4.82, "asymmetry": 0.84, "isotope": "53Cr", "quadrupole_coupling_size_MHz": 17.5, "highest_NQR_line_MHz": 9.72}, "Si": {"Vzz_1e21_V_per_m2": -3.38, "asymmetry": 0.0}}}, "structure": {"cell": {"a": 4.83, "c": 8.124}, "sites": [["Nb", "4f", "1/3", "2/3", 0.0647], ["Cr", "6h", 0.8281, 0.6562, 0.25], ["Si", "2a", 0, 0, 0]], "relaxed_in": "r²SCAN", "starting_structure": "a calculated one from the Open Quantum Materials Database"}, "ground_state": {"method": "r²SCAN", "program": "dft", "energy_above_hull_meV_per_atom": 94, "magnetic_order": "none"}, "notes_on_the_results": {"notes": ["By Löwdin's projections, Nb's d orbitals hold 4.29 electrons, and dxy + dx²−y² − (dxz + dyz)/2 − dz² is 0.00, with z along the axis of Vzz. These counts move charge from anions to cations, so they compare only between sites with like neighbours, and to about 0.03 electron. A positive imbalance makes Vzz more positive, but uneven p orbitals, which aren't counted, often outweigh it.", "At Cr and Si, a coarser mesh of k-points may change the gradient by up to a quarter, or by 0.04 × 10²¹ V/m² where it is small.", "Where the asymmetry is near 1, Vzz's sign and axis say little."]}, "run_times": {"this_property": ["r²SCAN single point with electric field gradients (12 atoms, 1,352 k-points): 7 s on 16 vCPUs (AMD EPYC).", "r²SCAN single point with electric field gradients (12 atoms, 600 k-points): 12 s on 4 vCPUs (AMD EPYC).", "r²SCAN single point (12 atoms, 600 k-points): 23 s on 4 vCPUs (AMD EPYC).", "Together these used 4.2 vCPU-minutes."]}}